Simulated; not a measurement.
{"formula": "BaSrAu3", "space_group": "Cmcm", "property": "plasma frequency and Fermi velocity", "method": {"name": "r²SCAN", "program": "The DFT code and BoltzTraP2 26.3.1", "known_error": "In our tests on 28 metals, its plasma frequencies missed the measured ones by 13% in the median and were mostly too high, most of all in the magnets Fe and FeSn, at 1.7 and 2.6 times the measured."}, "notes": ["BoltzTraP2 interpolated the bands from 1023 irreducible k-points. The sums over the Fermi surface are at 300 K, without spin–orbit coupling. The plasma frequency is Drude's, unscreened. All electrons are taken to have one mean free path λ, which isn't calculated. Correlations that make electrons heavier are left out."], "structure": {"cell": {"a": 4.245, "b": 29.002, "c": 4.706}, "sites": [["Ba", "4c", 0, 0.0724, 0.25], ["Sr", "4c", 0, 0.7956, 0.25], ["Au", "4c", 0, 0.3776, 0.25], ["Au", "4c", 0, 0.4742, 0.25], ["Au", "4c", 0, 0.6814, 0.25]], "relaxed_in": "r²SCAN", "starting_structure": "a calculated one from the Alexandria database"}, "values": {"plasma_frequency_eV": 3.39, "rms_fermi_velocity_1e5_m_per_s": 5.5, "resistivity_times_mean_free_path_1e-16_ohm_m2": 25.9, "lowest_plasma_frequency_eV": 3.0, "highest_plasma_frequency_eV": 3.85, "resistivity_times_mean_free_path_along_best_axis_1e-16_ohm_m2": 19.8, "resistivity_times_mean_free_path_along_worst_axis_1e-16_ohm_m2": 33.4}, "ground_state": {"method": "r²SCAN", "program": "dft", "energy_above_hull_meV_per_atom": 6, "magnetic_order": "none"}, "notes_on_the_results": {"notes": ["The plasma frequency is 3.85 eV along c, 3.27 along b and 3.00 along a, with a root mean square of 3.39. On their own k-mesh, these sums have 0.42 states per eV and atom at the Fermi level.", "The resistivity times λ is 19.8 × 10⁻¹⁶ Ω m² along c, 28.2 along b and 33.4 along a, with a harmonic mean of 25.9."]}, "run_times": {"this_property": ["r²SCAN single point with band energies, 8 runs (10 atoms, 243 k-points): from 10 s (bands at 79 k-points) to 43 s (bands at 320 k-points) on 16 vCPUs (AMD EPYC), summing to 3.5 min.", "BoltzTraP2, band interpolation and Boltzmann transport, 4 runs (10 atoms): from 5 s (6 bands, 417 irreducible k-points) to 9 s (6 bands, 1,023 irreducible k-points) on 4 vCPUs (AMD EPYC), summing to 26 s.", "Together these used 57 vCPU-minutes."]}}